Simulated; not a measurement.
{"formula": "Mn4Zn5Ga2", "space_group": "P2/m", "property": "plasma frequency and Fermi velocity", "method": {"name": "r²SCAN", "program": "The DFT code and BoltzTraP2 26.3.1", "known_error": "In our tests on 28 metals, its plasma frequencies missed the measured ones by 13% in the median and were mostly too high, most of all in the magnets Fe and FeSn, at 1.7 and 2.6 times the measured."}, "notes": ["BoltzTraP2 interpolated the bands from 3500 irreducible k-points. The sums over the Fermi surface are at 300 K, without spin–orbit coupling. The plasma frequency is Drude's, unscreened. All electrons are taken to have one mean free path λ, which isn't calculated. Correlations that make electrons heavier are left out.", "These are the figures of the magnetic order that is given, and can change much with that order.", "The remaining notes are on the crystal's structure and ground state.", "r²SCAN can give a metal moments that are too large, or that the real one lacks, and can choose the wrong order.", "r²SCAN's large moments on Mn made several metals' volumes over 5% too large in our tests."], "values": {"plasma_frequency_eV": 2.93, "rms_fermi_velocity_1e5_m_per_s": 3.16, "resistivity_times_mean_free_path_1e-16_ohm_m2": 19.8, "lowest_plasma_frequency_eV": 2.37, "highest_plasma_frequency_eV": 3.48, "resistivity_times_mean_free_path_along_best_axis_1e-16_ohm_m2": 14.7, "resistivity_times_mean_free_path_along_worst_axis_1e-16_ohm_m2": 28.0}, "structure": {"cell": {"a": 6.699, "b": 2.786, "c": 8.657, "beta": 95.5}, "sites": [["Mn", "2m", 0.2136, 0, 0.559], ["Mn", "2m", 0.3331, 0, 0.1071], ["Zn", "1b", 0, 0.5, 0], ["Zn", "2n", 0.0545, 0.5, 0.2972], ["Zn", "2n", 0.3102, 0.5, 0.8409], ["Ga", "2n", 0.435, 0.5, 0.3594]], "relaxed_in": "r²SCAN", "starting_structure": "a calculated one from the Alexandria database"}, "ground_state": {"method": "r²SCAN", "program": "dft", "energy_above_hull_meV_per_atom": 64, "magnetic_order": "antiferromagnetic"}, "notes_on_the_results": {"notes": ["The plasma frequency is 3.48 eV along b, 2.84 at 19° from a and 2.37 at 19° from the normal to the ab plane, with a root mean square of 2.93. On their own k-mesh, these sums have 0.48 states per eV and atom at the Fermi level.", "The resistivity times λ is 14.7 × 10⁻¹⁶ Ω m² along b, 20.9 at 17° from a and 28.0 at 17° from the normal to the ab plane, with a harmonic mean of 19.8."]}, "run_times": {"this_property": ["r²SCAN single point with band energies, 18 runs (22 atoms, 300 k-points, spin-polarised): from 53 s (bands at 77 k-points) to 4.3 min (bands at 320 k-points) on 16 vCPUs, summing to 35 min.", "BoltzTraP2, band interpolation and Boltzmann transport, 4 runs (22 atoms, 20 bands): from 3 s (77 irreducible k-points) to 10 s (1,332 irreducible k-points) on 4 vCPUs (AMD EPYC), summing to 21 s.", "BoltzTraP2, band interpolation and Boltzmann transport (22 atoms, 20 bands, 3,500 irreducible k-points): 40 s on 32 vCPUs (AMD EPYC).", "Together these used 9.8 vCPU-hours."]}}